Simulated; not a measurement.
{"material": "amorphous N₅₂Si₄₈ at 2.982 g/cm³", "nominal_atomic_percent": {"N": 52.0, "Si": 48.0}, "how_its_cells_were_made": "Learned potentials (NEPs) cooled 6 melts of about 100 atoms (starting temperature 4300 to 4800 K) at 7.7 to 480 K/ps, at the stated density. Of several coolings of each, the amorphous one of lowest energy was annealed by the learned potential PET-MAD. The amorphous ones were 6 from NEP89. VASP, in r²SCAN+rVV10 without spin, then relaxed each glass's atoms at 0 K. Springs hindered gas molecules from forming while it was hot. The density is an input. So fast a quench leaves far more dangling bonds than a real film has, and the composition may really crystallise or unmix.", "cells": 6, "density": {"method": "It's an input.", "g_per_cm3": 2.98}, "pressure": {"method": "The static pressure at that density, in r²SCAN+rVV10 by our DFT code.", "known_error": "It was within 1.5 GPa of VASP's in 19 films. It depends on the quench, and isn't a prediction of a deposited film's stress.", "gpa": -1.6}, "thermal_conductivity": {"method": "Calculated by the harmonic theory of Allen and Feldman, in r²SCAN+rVV10 without spin, by our plane-wave PAW DFT code. That relaxed each cell's atoms again at its volume, to 0.003 eV/Å, and found its force constants by perturbation theory, at 500 eV and the k-point (¼, ¼, ¼). They were interpolated to 4×4×4 wavevectors, with the long-ranged forces of the Born charges. A mode's diffusivity sums its couplings to the others by the heat flux, and we gave that sum's delta function a Gaussian's standard deviation of 1.7 to 1.8 meV, which is four spacings of the lower half of the modes. The modes have Bose–Einstein statistics, and the structure is frozen at every temperature. Anharmonicity, the long free paths of sound waves, any electrons' heat and a film's interfaces are left out.", "known_error": "It failed its check, and can read far too low. For 17 films of silicon nitride, silicon and carbon at room temperature, it gave a median 0.7 of the measured value, and 0.4 to 1.0 for eight in ten. It told them apart no better than one constant does. Hydrogenated silicon came out at a third of the measured value, and a bulk diamond-like carbon at under a tenth. Three carbon films read 0.8 to 1.5 at room temperature, and 0.4 to 0.9 at 100 K.", "numerical_tests": "In tests on ten networks' cells, more k-points moved the value at 300 K by 1% or less, and the Born charges' forces by up to 3%. Twice the atoms raised silicon's by 11%. VASP's force constants, with our own sum, agreed within about 1% in one cell.", "cautions": ["Some of these results are doubtful; see the notes after them."], "at_300_k_w_per_m_k": 1.34, "its_standard_error_over_the_cells": 0.01, "by_cell_at_300_k_w_per_m_k": {"1": 1.36, "2": 1.34, "3": 1.37, "4": 1.28, "5": 1.35, "6": 1.36}, "thermal_diffusivity_at_300_k_mm2_per_s": 0.648, "by_temperature_w_per_m_k": {"100 K": 0.505, "150 K": 0.813, "200 K": 1.05, "250 K": 1.22, "300 K": 1.34, "400 K": 1.51, "500 K": 1.61, "600 K": 1.67}, "notes_on_the_results": {"cautions": ["In cell 3, halving or doubling the Gaussian changes the value at 300 K by 10%.", "In every cell, halving or doubling the Gaussian changes the value at 100 K by 17 to 24%."]}}, "minimum_thermal_conductivity": {"method": "Cahill and Pohl's formula, for comparison, with the speeds of sound from Voigt's averages of VASP's r²SCAN+rVV10 elastic constants. For those a learned potential proposed how the ions follow a strain.", "known_error": "For 17 films, the value at 300 K was a median 0.75 of the measured one, and 0.55 to 1.5 for eight in ten. It told them apart no better than one constant does.", "longitudinal_and_transverse_speeds_km_per_s": [9.91, 5.79], "at_300_k_w_per_m_k": 1.5, "at_high_temperature_w_per_m_k": 2.3}, "thermodynamics": {"method": "Our harmonic sums over the same r²SCAN+rVV10 modes of our DFT code, at constant volume.", "known_error": "They weren't checked against measurements. They leave out anharmonicity, expansion, the glass transition and the configurational entropy.", "heat_capacity_j_per_g_k": {"100 K": 0.165, "150 K": 0.32, "200 K": 0.465, "250 K": 0.59, "300 K": 0.695, "400 K": 0.848, "500 K": 0.947, "600 K": 1.01}, "vibrational_entropy_at_300_k_j_per_k_and_mole_of_atoms": 10.7, "zero_point_energy_mev_per_atom": 105.0}, "vibrations": {"method": "Our sums over the same harmonic r²SCAN+rVV10 modes and Allen–Feldman diffusivities of our DFT code, with the cells pooled. A participation ratio is 1 where all atoms share a mode's energy equally.", "known_error": "They weren't checked against measurements. In four cells of various glasses, VASP's wavenumbers agreed within about 5 cm⁻¹ (root mean square). So small a cell describes the lowest band poorly, and overstates a localised mode's participation ratio.", "columns": ["per cent of the modes", "their mean diffusivity in mm²/s", "per cent of the conductivity at 300 K", "their mean participation ratio at Γ", "per cent of the infrared intensity at Γ, by the Born charges of every cell"], "by_wavenumber_per_cm": {"0 to 100": [0.7, 4.065, 7.5, 0.04, 0.0], "100 to 200": [7.1, 1.121, 20.3, 0.42, 0.6], "200 to 300": [12.6, 0.785, 23.4, 0.5, 1.2], "300 to 400": [14.6, 0.689, 21.3, 0.5, 3.1], "400 to 500": [12.5, 0.539, 12.5, 0.47, 5.9], "500 to 600": [9.5, 0.46, 6.7, 0.43, 5.8], "600 to 700": [9.3, 0.311, 3.7, 0.35, 7.2], "700 to 800": [8.4, 0.146, 1.2, 0.2, 23.9], "800 to 900": [10.4, 0.202, 1.6, 0.23, 29.1], "900 to 1000": [8.9, 0.228, 1.2, 0.21, 14.7], "1000 to 1100": [4.4, 0.239, 0.5, 0.15, 6.4], "1100 to 1200": [1.5, 0.074, 0.0, 0.04, 1.8], "1200 to 1300": [0.1, 0.003, 0.0, 0.02, 0.1], "1300 to 1400": [0.1, 0.023, 0.0, 0.01, 0.2]}}, "dielectric_response": {"method": "Perturbation theory in r²SCAN+rVV10 by our DFT code, on a shifted 2×2×2 mesh, with the ions' part from the harmonic modes at Γ. One soft mode can dominate that part in a cell, so these are medians over every cell.", "known_error": "These weren't checked against measurements, and defect levels in a quenched cell's gap can inflate them. In 16 cells the electronic constant was a median 7% above that of a method in VASP, and the static one 11%.", "electronic_dielectric_constant": 5.49, "static_dielectric_constant": 10.2, "mean_born_charges_e": {"N": -2.69, "Si": 2.92}}, "run_times": ["r²SCAN+rVV10 relaxation, perturbation theory with a field and Allen–Feldman sums in our DFT code, 6 runs (100 atoms): 546 to 615 s each on 16 vCPUs (AMD EPYC)."]}